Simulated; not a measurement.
{"formula": "Mn4CrF10", "space_group": "R-3m", "property": "refractive index and optical absorption", "method": {"name": "r²SCAN+U by independent particles, moved to HSE06's gap, without excitons, local fields, phonons or spin–orbit coupling", "program": "dft", "known_error": "We have no test on magnets, and in our tests on 54 other crystals with direct gaps over 1.2 eV, it missed the refractive index measured below the gap by 3% on average."}, "notes": ["In a magnet one shift for all transitions is crude, and those within an ion's own shell, which colour many such crystals, are missing. Its magnetic order, with its orbitals, has less symmetry than the given structure, and so adds to any difference between polarisations. Domains, or warmth, would average that part out.", "The onsets share the error of HSE06's gap. In our tests on 44 magnetic insulators of 3d metals, HSE06 missed the measured gap, mostly an edge of absorption, by 0.7 eV on average, and was usually too wide.", "The remaining notes are on the crystal's structure and ground state.", "In our tests on five chlorides and bromides, the gap in r²SCAN with a U was up to 1.5 eV too narrow. We have tested no fluoride, whose gap may be several eV too narrow.", "r²SCAN+U can choose the wrong magnetic order, or give one to a crystal that really has none."], "caution": "Some of these results are doubtful; see the notes after them.", "values": {"refractive_index_at_long_wavelengths": 1.55, "electronic_permittivity": 2.4, "refractive_index_at_589_nm": 1.56, "refractive_index_at_589_nm_by_polarisation": {"across c": 1.56, "along c": 1.57}, "birefringence_at_long_wavelengths": 0.019, "birefringence_at_589_nm": 0.02, "abbe_number": 66, "onset_of_direct_absorption_at_1_per_μm_eV": 4.82, "onset_above_band_gap_eV": 1.9, "onset_of_direct_absorption_at_10_per_μm_eV": 7.89, "direct_absorption_at_589_nm_per_μm": 0, "efficiency_of_an_ideal_solar_cell_0.5_μm_thick_by_direct_absorption_percent": 0.2}, "structure": {"cell": {"a": 3.746, "c": 42.846}, "sites": [["Mn", "6c", 0, 0, 0.2004], ["Mn", "6c", 0, 0, 0.3987], ["Cr", "3a", 0, 0, 0], ["F", "6c", 0, 0, 0.0479], ["F", "6c", 0, 0, 0.1495], ["F", "6c", 0, 0, 0.2514], ["F", "6c", 0, 0, 0.3496], ["F", "6c", 0, 0, 0.4496]], "relaxed_in": "r²SCAN+U (U = 1.7 eV on Mn and 1 eV on Cr)", "starting_structure": "a calculated one from the Alexandria database"}, "ground_state": {"method": "r²SCAN+U", "program": "dft", "energy_above_hull_meV_per_atom": 62, "magnetic_order": "antiferromagnetic"}, "notes_on_the_results": {"notes": ["Every transition is moved up by 1.42 eV, which makes the least direct gap 2.93 eV, as in HSE06. That is also its band gap.", "The transition across r²SCAN+U's least direct gap is forbidden or nearly so: its Kane energy 2|p|²/m is under 0.01 eV. No transition at that point up to 3.0 eV higher has a mean Kane energy of 1 eV.", "Direct absorption that is under 1 per μm, but can still matter in a thick piece, begins at the least direct gap of 2.93 eV.", "Some polarisation reaches 1 per μm at 4.81 eV, and at 5.53 eV all of them do, a spread of 0.72 eV. By axis, it is first reached at 4.82 eV across c and 4.93 eV along c. In between, the strongest absorption falls back to 0.97 per μm, at 5.39 eV.", "Up to 10 eV, the mean ε₂, smoothed by 0.1 eV, has peaks of 0.21 at 6.0 eV and 1.1 at 8.5 eV.", "Sunlight (AM1.5G) offers 2.3 mA/cm² above the band gap of 2.93 eV, of which a film 500 nm thick on a mirror, with no reflection at its front, absorbs 0.1. With only the radiative loss of a perfect absorber with that gap, a film's efficiency would be 0.2%.", "The order of its spins splits polarisations that the given structure makes alike, so the spread of the onsets is unsure, and the birefringence may owe something to that order.", "The remaining notes are on the crystal's structure and ground state.", "The lowest calculated mixture of competing phases rests on the fitted energy of Cr, with which that metal's compounds are usually off by 0.1 eV for each of its atoms, and seldom by over 0.3. Alloys and other metal-rich compounds of Cr are left out in r²SCAN+U, and one of them might lower the mixture.", "In its magnetic order, a distortion strains the crystal by up to 0.5% and shifts atoms by up to 0.01 Å, which is averaged out in the structure that is given."]}, "run_times": {"this_property": ["HSE06 single point with band energies (30 atoms, 36 k-points, bands at 3 k-points, spin-polarised): 84 s on 16 vCPUs (AMD EPYC).", "r²SCAN+U single point with independent-particle optics (30 atoms, 196 k-points, 274 bands, k·p interpolation between the k-points, spin-polarised): 3.6 min on 16 vCPUs (AMD EPYC).", "r²SCAN+U single point with independent-particle optics (30 atoms, 196 k-points, 1 k-point for the optics, 91 empty bands, spin-polarised): 70 s on 16 vCPUs (AMD EPYC).", "Together these used 98 vCPU-minutes."]}}